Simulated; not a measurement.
{"formula": "La5SnBi4", "space_group": "I4/m", "property": "relaxed structure and formation energy", "method": {"name": "r²SCAN+rVV10", "program": "dft"}, "notes": ["A learned potential took the relaxation's first steps, and DFT finished it. No distortion of lower symmetry was looked for, except any that an order of spins or orbitals brings, so the crystal may be unstable against one.", "The hull is built from a list of measured and predicted phases of these elements, in the same method. Most of those were relaxed by a learned potential and then loosely by DFT, which in a few left the potential's cell as it was.", "Without spin–orbit coupling, which lowers free atoms of Tl, Pb, Bi and Po, the cohesive energy is too high.", "The states at the Fermi level are averaged over about 0.1 eV.", "A label such as La1 counts that element's sites, in the structure's order.", "The formation energy is relative to double hcp La, grey Sn and rhombohedral Bi.", "Our list of phases has no other structure of this formula, so none was compared."], "structure": {"cell": {"a": 10.458, "c": 6.6}, "sites": [["La", "2a", 0, 0, 0], ["La", "8h", 0.201, 0.3997, 0], ["Sn", "2b", 0, 0, 0.5], ["Bi", "8h", 0.0988, 0.6996, 0]], "relaxed_in": "r²SCAN+rVV10", "before_relaxation": {"source": "a calculated one from the Alexandria database", "space_group": "I4/m", "cell": {"a": 10.493, "c": 6.633}, "sites": [["La", "2a", 0, 0, 0], ["La", "8h", 0.2014, 0.3997, 0], ["Sn", "2b", 0, 0, 0.5], ["Bi", "8h", 0.0987, 0.6993, 0]]}}, "values": {"formation_energy_eV_per_atom": -1.174, "energy_above_hull_meV_per_atom": 59, "cohesive_energy_eV_per_atom": 4.65, "band_gap_eV": 0.0, "states_at_fermi_level_per_eV_per_atom": 0.49, "unenhanced_sommerfeld_coefficient_mJ_per_K2_per_mol_of_atoms": 1.16, "density_g_per_cm3": 7.59, "volume_Å3_per_atom": 36.1, "magnetic_order": "none", "formation_energy_with_spin_orbit_eV_per_atom": -1.184, "band_gap_with_spin_orbit_eV": 0.0, "states_at_fermi_level_with_spin_orbit_per_eV_per_atom": 0.41, "dimensions_of_bonding": 3, "is_polar": false, "nearest_neighbours_Å": {"La–Bi": 3.3, "La–Sn": 3.3}, "neighbours": {"La1": "2 Sn at 3.30 Å and 4 Bi at 3.31 Å", "La2": "1 Sn at 3.30 Å and 5 Bi (3 at 3.30 and 2 at 3.31 Å)", "Sn": "6 La at 3.30 Å [octahedron]", "Bi": "6 La (3 at 3.30 and 3 at 3.31 Å) [octahedron]"}, "lowest_mixture_of_other_formulas": [{"formula": "LaBi", "space_group": "Fm-3m", "share_of_atoms": 0.8, "formation_energy_eV_per_atom": -1.305, "structure_is_from": "the Materials Project"}, {"formula": "LaSn", "space_group": "Cmcm", "share_of_atoms": 0.2, "formation_energy_eV_per_atom": -0.943, "structure_is_from": "the Materials Project"}], "energy_above_that_mixture_meV_per_atom": 59}, "notes_on_the_results": {"notes": ["The values with spin–orbit coupling rest on a further run, with no atom moved. All the others leave it out. The coupling's change in the states at the Fermi level is only rough, above all near a band's edge, since its tetrahedra aren't corrected for the bands' curvature.", "No lower state came from starting with parallel or opposed spins."], "on_the_method": {"known_error": "On compounds with a large volume per atom in our tests, it missed measured formation enthalpies by 0.06 eV per atom and volumes by 1.7% on average. Its competing phases and elements may have used any of our builds. Put on one zero, their energies agreed within 0.13 meV per atom in nine of ten, but about one magnetic run in fifty ended in another state."}}, "run_times": {"relaxation_and_ground_state": ["The learned potential PET-MAD, first guess at the structure, which DFT may not use (10 atoms): 10 s on 4 vCPUs (Intel Xeon).", "r²SCAN+rVV10 single point, 2 runs (10 atoms): 17 s (96 k-points, light settings) and 22 s (32 k-points, spin-polarised) on 4 vCPUs (Intel Xeon).", "r²SCAN+rVV10 single point, 7 runs (light settings): from 5 s (10 atoms, 96 k-points, spin-polarised) to 70 s (20 atoms, 96 k-points, spin-polarised) on 16 vCPUs, summing to 2.7 min.", "r²SCAN+rVV10 relaxation, 2 runs (10 atoms): 7 s (108 k-points, 5 steps) and 10 s (256 k-points, 4 steps) on 16 vCPUs (AMD EPYC).", "r²SCAN+rVV10 single point with band energies (10 atoms, 160 k-points, bands at 107 k-points): 15 s on 16 vCPUs (Intel Xeon).", "r²SCAN+rVV10 single point with density of states (10 atoms, 81 k-points, 648-point k-mesh for the density of states): 24 s on 16 vCPUs (Intel Xeon).", "r²SCAN+rVV10+SOC single point with density of states (10 atoms, 81 k-points, 648-point k-mesh for the density of states): 49 s on 16 vCPUs (Intel Xeon).", "Together these used 74 vCPU-minutes."]}}